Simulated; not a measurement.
{"material": "amorphous Si₇₅Zr₁₆Mg₉ oxide", "family": "silicate glasses and oxynitrides", "design": {"base": "Si", "second": "Mg", "second_percent": 9, "third": "Zr", "third_percent": 16, "fourth": null, "fourth_percent": 0, "nitrogen": 0}, "nominal_atomic_percent": {"Mg": 3.09, "O": 65.64, "Si": 25.77, "Zr": 5.5}, "method": "One cell of this glass, which learned potentials quenched from the melt and DFT then relaxed. One cell's values scatter about the glass's. Springs kept the hot anions from pairing. So fast a quench leaves more disorder than a real glass has, and the composition may really crystallise or unmix. VASP then calculated the cells in r²SCAN+rVV10 at one k-point, without spin. A cell counts as relaxed if no force is over 0.15 eV/Å. A learned potential proposes how the ions follow a strain or a field, and directions in which it slides are pinned. That can leave one cell's modulus a fifth too high. The moduli are Voigt's averages, an upper bound. Neighbours are counted within 1.32 times the cation's usual distance to its three nearest anions, and their means are over the cations. The mean bond length averages each kind of bond's median. The formation energy is from the elements' crystals and molecules, whose runs had their own cutoff and k-meshes, with no correction. The electrons' responses are plain r²SCAN's. The spectrum is of independent electrons on a finer mesh, with the empty bands raised by HSE06's shift. Tauc's line is fitted where α is 30,000 to 200,000 per cm, and no gap is given where it ends well below the cells' lowest transitions. The index is at 633 nm, from ε∞ in a finite field, with that spectrum's dispersion.", "check_against_measurements": {"summary": "Against measurements on dense films and bulk glasses of oxides and oxynitrides, this method's mean error, and its root-mean-square error in a change, were: density 1% low and 5% (45 cases); Young's modulus 18% low and 21% (29 cases); index 1% high and 3% (34 cases); dielectric constant κ 3% low and 37% (76 cases); Tauc gap 13% low and 23% (31 cases, and 1 with no value). Over amorphous materials of all sorts, they were 1% high and 2% for 50 bond lengths, and 1% high and 13% for 53 coordination numbers. No formation energy or thermal conductivity was compared.", "properties": {"density": {"bar": "met", "least_change_taken_as_resolved": "12%"}, "Young's modulus": {"bar": "missed, with an error in a change of 21% (23% among films), against a bar of 11% and 64% for predicting no change", "least_change_taken_as_resolved": "26%"}, "refractive index": {"bar": "missed, with an error in a change of 4.1% among films, against a bar of 3.5% and 19% for predicting no change", "least_change_taken_as_resolved": "7%"}, "dielectric constant κ": {"bar": "missed, with an error in a change of 37% (45% among films), against a bar of 15% and 90% for predicting no change", "least_change_taken_as_resolved": "57%"}, "Tauc gap": {"bar": "missed, with an error in a change of 23%, against a bar of 9% and 39% for predicting no change", "least_change_taken_as_resolved": "26%"}, "mean bond length": {"bar": "missed, with an error in a change of 2.7% among films, against a bar of 2% and 22% for predicting no change", "least_change_taken_as_resolved": "4%"}, "mean coordination number": {"bar": "missed, with an error in a change of 13% (15% among films), against a bar of 10% and 69% for predicting no change", "least_change_taken_as_resolved": "17%"}}}, "atoms_in_the_cell": {"Mg": 3, "O": 67, "Si": 26, "Zr": 6}, "density_g_per_cm3": 2.81, "youngs_modulus_gpa": 71.146, "mean_coordination": 4.286, "mean_bond_length_angstrom": 1.745, "formation_energy_ev_per_atom": -3.037, "bulk_modulus_gpa": 48.043, "shear_modulus_gpa": 28.386, "failures": [], "structure_from_the_learned_potential": {"cubic_cell_side_angstrom": 11.257, "positions_angstrom": {"Mg": [[0.627, 9.118, 2.353], [4.641, 3.276, 8.259], [10.821, 10.748, 10.52]], "O": [[8.117, 1.735, 9.957], [10.662, 6.237, 5.233], [7.226, 3.692, 0.261], [4.482, 0.035, 2.363], [6.862, 4.023, 8.887], [0.839, 4.159, 8.219], [2.348, 9.992, 1.299], [8.417, 6.027, 2.42], [8.832, 10.648, 10.925], [3.922, 7.567, 8.283], [7.763, 2.935, 2.71], [0.703, 5.092, 10.714], [6.316, 8.918, 6.617], [1.551, 7.842, 8.867], [7.201, 4.119, 4.954], [5.452, 4.262, 2.118], [10.762, 9.585, 0.81], [8.3, 1.697, 4.983], [8.518, 7.554, 5.895], [8.372, 8.346, 1.016], [10.4, 6.484, 1.081], [10.693, 7.851, 7.317], [3.796, 0.592, 11.129], [10.334, 8.079, 3.283], [6.075, 6.518, 5.643], [1.384, 0.273, 10.758], [10.702, 7.313, 9.98], [11.034, 9.829, 8.95], [6.216, 0.092, 5.88], [9.43, 3.868, 9.631], [9.493, 10.504, 5.871], [3.038, 3.219, 7.138], [0.267, 1.915, 3.949], [7.747, 10.951, 8.431], [2.432, 0.455, 3.631], [4.059, 4.586, 4.298], [10.845, 1.562, 9.794], [4.188, 7.85, 1.591], [5.856, 1.816, 1.265], [9.71, 3.828, 4.285], [3.374, 2.714, 2.482], [9.463, 5.57, 7.481], [8.15, 6.2, 10.902], [2.581, 9.803, 7.453], [3.074, 5.431, 1.994], [1.246, 0.303, 5.896], [2.181, 7.974, 3.017], [7.278, 9.541, 4.265], [6.307, 11.155, 10.751], [1.811, 0.961, 8.313], [2.399, 5.746, 6.871], [5.499, 2.247, 10.016], [3.173, 9.595, 10.0], [4.633, 9.525, 4.585], [0.11, 10.501, 3.72], [0.88, 3.793, 5.613], [8.872, 10.572, 2.38], [1.946, 2.862, 10.176], [9.398, 1.938, 7.629], [3.817, 0.604, 6.673], [5.652, 2.565, 6.699], [3.023, 5.185, 9.389], [4.705, 1.695, 4.412], [4.855, 5.158, 7.615], [7.178, 6.91, 8.081], [1.615, 7.206, 0.626], [0.447, 4.598, 3.108]], "Si": [[1.618, 4.376, 9.622], [11.248, 8.291, 8.747], [9.597, 2.404, 9.12], [2.786, 7.023, 1.795], [3.773, 1.261, 3.15], [5.058, 1.287, 5.93], [9.85, 6.761, 6.492], [1.244, 1.505, 9.683], [6.981, 3.019, 10.097], [0.938, 0.479, 4.309], [9.176, 9.739, 1.067], [2.339, 0.096, 7.049], [7.699, 0.024, 9.954], [6.588, 3.219, 1.677], [8.71, 6.757, 1.013], [8.227, 3.113, 4.266], [1.807, 4.184, 6.862], [6.063, 9.771, 5.27], [2.852, 8.747, 8.641], [5.298, 1.072, 11.218], [6.999, 7.449, 6.579], [0.284, 6.575, 11.173], [0.092, 3.499, 4.238], [3.539, 6.003, 8.018], [2.716, 10.634, 11.15], [3.935, 4.256, 2.731]], "Zr": [[8.262, 5.55, 9.041], [5.465, 4.654, 5.677], [9.294, 9.607, 4.104], [10.248, 6.024, 3.335], [8.346, 0.55, 6.606], [3.787, 9.422, 2.777]]}}, "structure_relaxed_by_dft": {"cubic_cell_side_angstrom": 11.27, "positions_angstrom": {"Mg": [[0.634, 9.147, 2.342], [4.67, 3.271, 8.28], [10.834, 10.772, 10.53]], "O": [[8.125, 1.729, 9.963], [10.678, 6.243, 5.237], [7.239, 3.688, 0.266], [4.485, 0.026, 2.358], [6.883, 4.011, 8.887], [0.859, 4.158, 8.215], [2.344, 10.017, 1.311], [8.421, 6.044, 2.433], [8.843, 10.664, 10.93], [3.927, 7.581, 8.308], [7.769, 2.947, 2.722], [0.685, 5.099, 10.714], [6.333, 8.925, 6.615], [1.539, 7.849, 8.866], [7.209, 4.112, 4.984], [5.457, 4.267, 2.128], [10.776, 9.596, 0.801], [8.317, 1.682, 4.977], [8.519, 7.539, 5.898], [8.384, 8.358, 1.004], [10.398, 6.493, 1.078], [10.678, 7.853, 7.333], [3.798, 0.593, 11.13], [10.348, 8.101, 3.276], [6.068, 6.519, 5.655], [1.378, 0.28, 10.772], [10.704, 7.326, 9.991], [11.045, 9.844, 8.96], [6.223, 0.091, 5.894], [9.436, 3.867, 9.657], [9.521, 10.519, 5.892], [3.073, 3.232, 7.123], [0.29, 1.928, 3.955], [7.743, 10.958, 8.434], [2.451, 0.448, 3.652], [4.054, 4.576, 4.312], [10.855, 1.558, 9.78], [4.179, 7.864, 1.585], [5.854, 1.822, 1.272], [9.725, 3.823, 4.298], [3.38, 2.711, 2.485], [9.467, 5.552, 7.478], [8.143, 6.192, 10.921], [2.584, 9.817, 7.47], [3.076, 5.437, 2.003], [1.239, 0.306, 5.913], [2.168, 7.98, 3.012], [7.313, 9.574, 4.278], [6.311, 11.172, 10.762], [1.832, 0.967, 8.331], [2.423, 5.757, 6.88], [5.51, 2.251, 10.029], [3.15, 9.598, 10.024], [4.652, 9.544, 4.586], [0.117, 10.527, 3.721], [0.9, 3.816, 5.611], [8.885, 10.588, 2.373], [1.943, 2.871, 10.19], [9.384, 1.948, 7.633], [3.813, 0.602, 6.659], [5.666, 2.554, 6.717], [3.015, 5.208, 9.408], [4.729, 1.692, 4.408], [4.874, 5.16, 7.649], [7.187, 6.916, 8.096], [1.607, 7.208, 0.625], [0.441, 4.616, 3.109]], "Si": [[1.616, 4.385, 9.631], [11.248, 8.304, 8.755], [9.602, 2.406, 9.126], [2.78, 7.026, 1.793], [3.784, 1.26, 3.153], [5.064, 1.285, 5.934], [9.855, 6.755, 6.498], [1.245, 1.511, 9.694], [6.997, 3.019, 10.112], [0.951, 0.488, 4.321], [9.188, 9.752, 1.056], [2.34, 0.097, 7.062], [7.703, 0.019, 9.961], [6.595, 3.224, 1.684], [8.708, 6.764, 1.014], [8.238, 3.112, 4.279], [1.832, 4.195, 6.859], [6.084, 9.788, 5.273], [2.847, 8.755, 8.658], [5.3, 1.076, 11.233], [7.003, 7.448, 6.588], [0.273, 6.582, 11.184], [0.098, 3.512, 4.246], [3.556, 6.013, 8.04], [2.709, 10.654, 11.167], [3.938, 4.258, 2.738]], "Zr": [[8.272, 5.551, 9.05], [5.464, 4.65, 5.696], [9.329, 9.643, 4.105], [10.258, 6.044, 3.337], [8.347, 0.544, 6.611], [3.788, 9.427, 2.785]]}}, "run_times": ["melt and quench on the learned potential PET-MAD-S 1.6 (with VASP's single points, to correct its pressure), 6 runs (99 to 102 atoms): 4,796 to 5,144 s each on 4 vCPUs (AMD EPYC).", "r²SCAN+rVV10 relaxation in VASP, 6 runs (99 to 102 atoms): 381 to 675 s each on 16 vCPUs (AMD EPYC).", "r²SCAN response to a field in VASP, 4 runs (99 to 102 atoms): 1,205 to 3,153 s each on 16 vCPUs (AMD EPYC, Intel Xeon).", "r²SCAN response to a field in VASP (again, by damped steps, as the Born charges had missed their sum rule) (102 atoms): 2,715 s on 16 vCPUs (AMD EPYC).", "r²SCAN+rVV10 force constants in VASP, 4 runs (99 to 102 atoms): 514 to 937 s each on 16 vCPUs (AMD EPYC).", "r²SCAN+rVV10 elastic constants in VASP, 6 runs (99 to 102 atoms): 936 to 3,463 s each on 16 vCPUs (AMD EPYC).", "HSE06 levels in VASP, 4 runs (99 to 102 atoms): 159 to 243 s each on 16 vCPUs (AMD EPYC).", "r²SCAN optical spectrum in VASP, 4 runs (99 to 102 atoms): 601 to 1,092 s each on 16 vCPUs (AMD EPYC)."]}